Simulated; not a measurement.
{"formula": "La6Ge2RuS14", "space_group": "P3", "property": "band gap under pressure", "method": {"name": "r²SCAN, from cells of slightly less and more volume with the shape and atoms relaxed, at 0 K", "program": "dft", "known_error": "In our tests of r²SCAN on nine mostly stiff crystals without moments, the gap's dE/d ln V was on average 1.0 eV from the measured one and its dE/dP 7 meV per GPa, though a soft crystal's error per GPa can be many times that."}, "notes": ["The remaining notes are on the crystal's structure and ground state.", "The gap in r²SCAN is typically 20 to 30% too narrow, by our tests."], "caution": "Some of these results are doubtful; see the notes after them.", "structure": {"cell": {"a": 10.315, "c": 5.864}, "sites": [["La", "3d", 0.0202, 0.4605, 0], ["La", "3d", 0.3117, 0.2078, 0.4952], ["Ge", "1a", 0, 0, 0.9176], ["Ge", "1b", "1/3", "2/3", 0.4128], ["Ru", "1c", "2/3", "1/3", 0.265], ["S", "1a", 0, 0, 0.289], ["S", "1b", "1/3", "2/3", 0.7844], ["S", "3d", 0.0799, 0.2266, 0.7713], ["S", "3d", 0.1902, 0.7502, 0.2666], ["S", "3d", 0.432, 0.2476, 0.0355], ["S", "3d", 0.513, 0.098, 0.4875]], "relaxed_in": "r²SCAN", "starting_structure": "a guess, made by putting other elements into another crystal's structure, and relaxing or resizing it with learned potentials"}, "values": {"gap_slope_with_pressure_meV_per_GPa": 0.2, "gap_slope_with_log_volume_eV": -0.01, "least_direct_gap_slope_with_log_volume_eV": null, "hydrostatic_bulk_modulus_GPa": 62.1}, "ground_state": {"method": "r²SCAN", "program": "dft", "energy_above_hull_meV_per_atom": 0, "band_gap_eV": 1.49, "magnetic_order": "none"}, "notes_on_the_results": {"notes": ["With 2% less and more volume (steps of 0.02 in ln V), and the shape and atoms relaxed, the pressure changes by +1.31 and −1.18 GPa, which is a bulk modulus of 62.1 GPa. Each 1% of volume changes a by 0.30% and c by 0.41%.", "The r²SCAN gap changes by 0 meV when squeezed and by −1 meV when stretched, so dE/d ln V is −0.01 eV and dE/dP is 0.2 meV per GPa.", "The least direct gap changes by −5 meV when squeezed and by −3 meV when stretched. Those make no single slope. The squeezed side alone gives a dE/d ln V of 0.27 eV and the stretched side −0.17, and neither counts as a result.", "A slope of under 1 eV in the volume is within the method's error, so even its sign is unsure."]}, "run_times": {"this_property": ["r²SCAN relaxation in a fixed cell, 7 runs (23 atoms, 112 k-points): from 53 s (3 steps) to 76 s (5 steps) on 16 vCPUs (AMD EPYC), summing to 7.4 min.", "r²SCAN single point with band energies, 3 runs (23 atoms, 24 k-points, bands at 28 k-points): 23 to 27 s each on 16 vCPUs (AMD EPYC), summing to 73 s.", "Together these used 2.3 vCPU-hours."]}}